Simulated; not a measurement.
{"material": "amorphous Si₅₆La₃₅Sr₉ oxide", "nominal_atomic_percent": {"La": 12.8, "O": 63.44, "Si": 20.48, "Sr": 3.29}, "how_its_cells_were_made": "The learned potential PET-MAD-S 1.6 cooled 6 melts of about 99 atoms (starting temperature 3600 to 4400 K) at 79 to 96 K/ps, with its pressure corrected to DFT's, to 45% of their starting temperature, and then to 300 K in a few ps. VASP, in r²SCAN+rVV10 without spin, then relaxed each glass's atoms and volume at 0 K. Springs kept the hot anions from pairing. So fast a quench leaves more disorder than a real glass has, and the composition may really crystallise or unmix.", "cell": "Number 6 of 6. One cell's values scatter about the glass's.", "atoms_in_the_cell": {"La": 12, "O": 62, "Si": 20, "Sr": 4}, "structure": {"method": "A learned potential's quench, last relaxed in r²SCAN+rVV10 by our DFT code.", "cubic_cell_side_angstrom": 11.104, "positions_angstrom": {"La": [[0.51, 6.16, 6.81], [6.58, 9.04, 6.77], [8.3, 10.06, 3.4], [3.13, 1.01, 3.35], [0.48, 6.75, 11.1], [8.37, 6.26, 3.23], [5.3, 7.09, 10.67], [4.48, 5.66, 5.2], [7.89, 10.65, 10.64], [0.94, 8.16, 3.74], [1.46, 2.31, 7.15], [6.54, 2.87, 8.49]], "O": [[9.85, 8.01, 9.99], [5.57, 9.6, 0.05], [6.96, 6.32, 1.19], [6.62, 6.66, 6.38], [4.58, 8.44, 5.17], [0.47, 4.05, 6.06], [4.71, 4.01, 6.89], [3.27, 7.93, 0.6], [6.66, 8.11, 3.54], [1.06, 2.11, 10.29], [0.77, 10.82, 2.65], [9.47, 5.71, 0.83], [5.56, 1.87, 3.86], [4.17, 7.18, 3.04], [3.32, 1.48, 5.92], [2.57, 8.47, 6.87], [1.77, 6.37, 2.23], [7.49, 4.07, 10.98], [4.05, 5.55, 0.95], [4.31, 10.39, 6.86], [1.05, 1.64, 4.5], [4.38, 1.37, 8.53], [8.52, 9.21, 5.69], [10.03, 10.31, 7.46], [6.83, 10.93, 1.76], [3.81, 3.71, 3.6], [8.93, 6.91, 7.71], [5.57, 3.21, 1.61], [7.46, 8.75, 9.02], [7.91, 0.65, 8.37], [10.52, 10.58, 4.83], [8.02, 1.32, 4.87], [1.52, 0.24, 8.61], [9.69, 8.06, 3.32], [9.85, 3.97, 3.23], [11.04, 8.29, 5.96], [10.18, 1.86, 7.36], [2.54, 10.03, 4.68], [7.97, 2.5, 1.95], [0.99, 10.74, 0.02], [4.92, 4.69, 9.4], [10.1, 0.52, 9.64], [9.63, 10.4, 1.18], [9.04, 5.73, 5.47], [1.77, 2.48, 1.74], [3.63, 6.21, 7.52], [1.12, 4.48, 0.18], [6.67, 1.72, 10.73], [9.9, 1.32, 3.13], [5.91, 1.41, 6.47], [4.19, 8.33, 8.92], [6.21, 10.56, 4.8], [7.75, 6.33, 9.87], [2.49, 4.01, 8.47], [0.54, 8.61, 1.4], [4.16, 0.52, 1.12], [1.65, 7.14, 8.93], [6.3, 4.55, 3.92], [1.93, 6.29, 5.02], [7.83, 4.42, 7.37], [10.31, 2.65, 0.9], [4.64, 9.73, 2.69]], "Si": [[6.93, 2.82, 0.77], [5.11, 8.44, 3.56], [5.31, 10.51, 1.38], [0.62, 0.6, 9.87], [0.76, 2.98, 0.56], [8.01, 5.6, 0.21], [10.05, 9.53, 6.05], [3.91, 4.66, 8.13], [0.1, 10.12, 1.25], [9.5, 0.61, 8.08], [5.38, 3.42, 3.25], [3.25, 6.73, 1.69], [6.49, 1.03, 4.96], [3.4, 9.43, 5.86], [8.02, 5.9, 6.72], [9.53, 2.7, 2.32], [2.99, 7.59, 8.18], [8.58, 7.58, 9.17], [4.4, 0.97, 6.97], [0.05, 0.6, 3.85]], "Sr": [[3.46, 10.44, 10.0], [1.31, 4.28, 3.63], [3.55, 3.44, 11.08], [9.28, 3.25, 5.58]]}}, "density": {"method": "The volume that VASP's r²SCAN+rVV10 gave after the learned potential's quench.", "known_error": "It was 4% from the measured density (root mean square) in 45 oxide glasses and dense films.", "g_per_cm3": 4.33}, "thermal_conductivity": {"method": "Calculated by the harmonic theory of Allen and Feldman, in r²SCAN+rVV10 without spin, by our plane-wave PAW DFT code. That relaxed the cell's atoms again at its volume, to 0.003 eV/Å, and found its force constants by perturbation theory, at 500 eV and Γ. They were interpolated to 4×4×4 wavevectors, with the long-ranged forces of the Born charges. A mode's diffusivity sums its couplings to the others by the heat flux, and we gave that sum's delta function a Gaussian's standard deviation of 1.2 meV, which is four spacings of the lower half of the modes. The modes have Bose–Einstein statistics, and the structure is frozen at every temperature. Anharmonicity, the long free paths of sound waves, any electrons' heat and a film's interfaces are left out.", "known_error": "It usually reads low, and it failed its check on films. For about 55 bulk oxide glasses at room temperature, it gave a median 0.8 of the measured value, and 0.65 to 1.1 for eight in ten. About a quarter of those were measured as diffusivities, which we multiplied by our own heat capacities. For 19 oxide and nitride films the median was 0.8 too, but that range was 0.5 to 1.6, and it predicted the changes between one laboratory's films no better than assuming none. In–Zn and In–Ga–Zn oxides read 0.45 to 0.75, and no oxide of Hf or Zr could be checked. Other temperatures are nearly unchecked, and the cold values can be much lower still, as Si₃N₄'s was at 100 K.", "at_300_k_w_per_m_k": 0.643, "along_x_y_and_z_at_300_k_w_per_m_k": [0.567, 0.667, 0.695], "by_temperature_w_per_m_k": {"100 K": 0.357, "150 K": 0.471, "200 K": 0.548, "250 K": 0.603, "300 K": 0.643, "400 K": 0.697, "500 K": 0.731, "600 K": 0.753}}, "dielectric_response": {"method": "Perturbation theory in r²SCAN+rVV10 by our DFT code, on a shifted 2×2×2 mesh, with the ions' part from the harmonic modes at Γ. One soft mode can dominate that part in a cell.", "known_error": "These weren't themselves checked against measurements. In 356 oxide cells both constants were a median 2% above those of a method in VASP, whose static constant erred by about 25% against measured oxides. That one was 1.6 to 1.8 times too high for five of nine films with much La or Zr, and only 0.4 to 0.6 of the four highest measured constants, those of Nb₂O₅, SrTa₂O₆, LaLuO₃ and a bismuth borate.", "electronic_dielectric_constant": 3.11, "static_dielectric_constant": 12.1, "mean_born_charges_e": {"La": 4.0, "O": -1.96, "Si": 3.18, "Sr": 2.5}}, "run_times": ["r²SCAN+rVV10 relaxation, perturbation theory with a field and Allen–Feldman sums in our DFT code (98 atoms): 430 s on 16 vCPUs (AMD EPYC)."]}